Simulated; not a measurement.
{"formula": "Ce5Ge3C", "space_group": "Pm", "property": "phonon-limited electrical resistivity", "method": {"name": "An attempt at harmonic phonons and their coupling to the electrons by linear response in r²SCAN, without spin–orbit coupling, and then at the Boltzmann equation, whose result our own script scales to the converged plasma energy", "program": "dft", "known_error": "In our tests it gave 0.35 to 1.6 times the measured resistivities of 37 compounds, and typically 0.85 times, but no crystal in those tests has f electrons among its bands."}, "notes": ["r²SCAN treats the f electrons of Ce as ordinary band electrons, which is wrong where they are nearly localised. Their repulsion, which is left out, makes them heavier and scatters the carriers, so the real resistivity may be several times higher. Spin–orbit coupling is left out, which may matter with Ce.", "The remaining notes are on the crystal's structure and ground state.", "r²SCAN leaves the 4f electron of trivalent Ce at the Fermi level, which can make an insulator a metal. A partly filled 4f shell has several states in r²SCAN, and a calculation can end in one that is up to 0.1 eV per atom above the lowest.", "r²SCAN can give a metal moments that are too large, or that the real one lacks, and can choose the wrong order."], "caution": "Some of these results are doubtful; see the notes after them.", "values": {"resistivity_300K_microohm_cm": null}, "structure": {"cell": {"a": 8.845, "b": 6.38, "c": 8.847, "beta": 119.94}, "sites": [["Ce", "1a", 0, 0, 0], ["Ce", "1a", 0.2188, 0, 0.4492], ["Ce", "1a", 0.4495, 0, 0.2256], ["Ce", "1b", 0.2213, 0.5, 0.9964], ["Ce", "1b", 0.4443, 0.5, 0.4488], ["Ce", "1b", 0.9925, 0.5, 0.2191], ["Ce", "2c", 0.5536, 0.2763, 0.8883], ["Ce", "2c", 0.8861, 0.2247, 0.5554], ["Ge", "1a", 0.2302, 0, 0.8313], ["Ge", "1a", 0.6121, 0, 0.6267], ["Ge", "1a", 0.8174, 0, 0.2082], ["Ge", "1b", 0.2072, 0.5, 0.6121], ["Ge", "1b", 0.622, 0.5, 0.2331], ["Ge", "1b", 0.8281, 0.5, 0.8182], ["C", "2c", 0.215, 0.2483, 0.2171]], "relaxed_in": "r²SCAN", "starting_structure": "a calculated one from the Materials Project"}, "ground_state": {"method": "r²SCAN", "program": "dft", "energy_above_hull_meV_per_atom": 38, "magnetic_order": "ferromagnetic"}, "notes_on_the_results": {"notes": ["No value is given. The ground state has moments, which a run in PBEsol didn't keep, and this calculation is of the crystal without them.", "It is a semimetal or a poor metal, with a plasma energy of 0.5 eV in r²SCAN, whose few carriers depend too much on the functional and the mesh. The run's numbers follow all the same. They may be far off.", "The DFT code relaxed the crystal again in r²SCAN, where its volume is 3.4% smaller and its space group becomes P6_3/m. Linear response gave its harmonic phonons and their coupling to the electrons, on a mesh that stands for a supercell 13 Å wide. The electrons' smearing of 0.4 eV, with which the phonons were calculated, can hide a weak charge-density wave. For the sums over the Fermi surface, the phonons and their coupling were interpolated onto a much denser mesh.", "By the Boltzmann equation, phonons give a perfect crystal 298 μΩ cm at 300 K, as the inverse of its mean conductivity. It is 274 in the plane of a and b, and 363 along c.", "Carriers, in r²SCAN: a plasma energy of 0.45 eV, 0.43 states per eV per atom at the Fermi level, and a root mean square speed of 0.06 × 10⁶ m/s. The plasma energy is a root mean square over directions. It is 0.444 in the plane of a and b, and 0.461 along c. The density of states is averaged over much less than 0.1 eV, and a mean over that range differs from it.", "Scattering: λ = 0.07, and λ_tr = 0.09 with each collision counted by how much it turns the current. Half of λ_tr comes from phonons under 5.0 meV. The lifetime, by Drude's formula, is 81.0 fs.", "In μΩ cm, the resistivity is 1207 λ_tr over the square of the plasma energy in eV, times 0.99 for how fully 300 K excites the phonons, and times 0.54 for the rest: the current favours the states that scatter least, and the bands change within kT of the Fermi level. With only the temperature and the phonons' excitation changed, as in Ziman's formula, it rises by 0.340% per K at 300 K, and falls to 68.3 μΩ cm at 77 K, where that formula errs high. Half of the resistivity at 77 K comes from phonons under 4.8 meV.", "The mean free path, weighted by the current, is 2.83 nm. That is so short that a real crystal's resistivity would begin to saturate, below this value. A square wire 8 nm wide along the best of three directions at right angles would have 351 μΩ cm, if its walls scatter every electron diffusely. Wires in other directions may differ: in our two tests on cubic metals, they gave up to 7% more in NiAl, and about twice as much in ReO₃.", "By Drude's formula, the resistivity is scaled from the plasma energy on the Fermi surface's mesh to the converged one. The mean free path isn't scaled, and its change with the mesh isn't given. With an eighth of the points on the mesh for the Fermi surface, the resistivity comes out 5% lower, and changes by up to 5% along single directions, and the wire's differs by 3%. The density of states on the mesh for the Fermi surface is 37% below the converged one, so λ is probably about as much too low. The figure that is given for the states at the Fermi level is the converged one, and not the mesh's. The phonons' own mesh wasn't refined.", "The remaining notes are on the crystal's structure and ground state.", "The crystal's relaxation began in space group P6_3/mcm with 18 atoms in the primitive cell, and didn't keep that symmetry."]}, "run_times": {"this_property": ["r²SCAN single point (18 atoms, 24 k-points): 26 s on 4 vCPUs (AMD EPYC).", "r²SCAN relaxation, 2 runs (18 atoms): 52 s (90 k-points, 6 steps) and 58 s (252 k-points, 2 steps) on 16 vCPUs (AMD EPYC).", "r²SCAN DFPT electron–phonon coupling with its ground state, Boltzmann resistivity and Eliashberg equations (18 atoms, 6×6×6 k-mesh, 2×2×2 q-mesh, 14×14×14 fine k- and q-mesh): 79 min on 60 vCPUs (Intel Xeon).", "Together these used 80 vCPU-hours."]}}